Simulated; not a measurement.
{"formula": "Ra2CuV2F12", "space_group": "P1", "property": "effective masses", "method": {"name": "r²SCAN+U without spin–orbit coupling or phonons, as the bare bands' conductivity masses, averaged over each edge's carriers at 300 K", "program": "The DFT code and BoltzTraP2 26.3.1"}, "notes": ["A carrier's mass is the harmonic mean over directions.", "The distance to the next band is the least at one k-point, among the states within 0.1 eV of the edge.", "The moments are held in their order, which a real crystal may have lost at 300 K. Another order, even of nearly the same energy, can halve or double a heavy mass.", "Values are capped at 50 mₑ. A heavier mass is only rough, and the interpolation's noise can make it far too light.", "These masses can depend strongly on the U, and with the same U two codes differed by a quarter in one of our tests. Real carriers in such a crystal may hop as small polarons, which are left out.", "The remaining notes are on the crystal's structure and ground state.", "Nearly all the compounds of Ra from which the hull is built are copies of like elements' compounds, so a missing competing phase is likelier than usual.", "r²SCAN+U can choose the wrong magnetic order, or give one to a crystal that really has none."], "caution": "Some of these results are doubtful; see the notes after them.", "structure": {"cell": {"a": 5.369, "b": 7.092, "c": 7.546, "alpha": 64.74, "beta": 70.57, "gamma": 72.73}, "sites": [["Ra", "1a", 0, 0, 0], ["Ra", "1a", 0.4161, 0.5859, 0.5344], ["Cu", "1a", 0.6506, 0.0189, 0.5985], ["V", "1a", 0.2041, 0.295, 0.2708], ["V", "1a", 0.7512, 0.5731, 0.9334], ["F", "1a", 0.0915, 0.409, 0.0063], ["F", "1a", 0.1712, 0.5745, 0.2616], ["F", "1a", 0.2554, 0.0206, 0.2667], ["F", "1a", 0.3052, 0.182, 0.5314], ["F", "1a", 0.4391, 0.7263, 0.8357], ["F", "1a", 0.5387, 0.1315, 0.8035], ["F", "1a", 0.5795, 0.3181, 0.1189], ["F", "1a", 0.6775, 0.697, 0.1262], ["F", "1a", 0.738, 0.8871, 0.4131], ["F", "1a", 0.8405, 0.2919, 0.4104], ["F", "1a", 0.8725, 0.4458, 0.7356], ["F", "1a", 0.9397, 0.8132, 0.7348]], "relaxed_in": "r²SCAN+U (U = 1 eV on V)", "starting_structure": "a guess, made by putting other elements into another crystal's structure, with its cell estimated from like compounds, by learned potentials and a fit to DFT's volumes"}, "values": {"electron_mass_mₑ": "over 50", "electron_masses_by_direction_mₑ": {"along a": 41, "at 17° from b": "over 50", "normal to the ab plane": "over 50"}, "electron_density_of_states_mass_mₑ": 19, "effective_density_of_conduction_states_at_300_K_per_cm3": 2.1e+21, "distance_to_the_next_conduction_band_of_its_spin_eV": 0.58, "hole_mass_mₑ": "over 50", "hole_masses_by_direction_mₑ": {"at 17° from a": "over 50", "at 9° from [1−10]": "over 50", "normal to the ab plane": "over 50"}, "hole_density_of_states_mass_mₑ": 30, "effective_density_of_valence_states_at_300_K_per_cm3": 4e+21, "distance_to_the_next_valence_band_of_its_spin_eV": 0.13}, "ground_state": {"method": "r²SCAN+U", "program": "dft", "energy_above_hull_meV_per_atom": 0, "magnetic_order": "antiferromagnetic"}, "notes_on_the_results": {"notes": ["Electrons: 40.7 mₑ along a, 2700 at 17° from b and over 100000 normal to the ab plane, with a harmonic mean of 120. Their density-of-states mass, with all bands and valleys, is 19.2 mₑ. At the edge's own wavevector, the next band of its spin lies 0.62 eV higher. Among the states within 0.1 eV of the edge, that vertical distance falls to about 0.58 eV.", "Holes: 17000 mₑ at 17° from a, 27000 at 9° from [1−10] and over 100000 normal to the ab plane, with a harmonic mean of 31000. Their density-of-states mass, with all bands and valleys, is 29.6 mₑ. At the edge's own wavevector, the next band of its spin lies 0.13 eV lower. Among the states within 0.1 eV of the edge, that vertical distance is no smaller.", "The gap of these bands, 1.11 eV, is well under HSE06's, 3.36, but HSE06 can overstate the gaps of such compounds, so either may be the nearer.", "The magnetic cell is twice as large as the crystal's primitive cell. That folds the bands, so the next band can be the same one, brought from another wavevector.", "The remaining notes are on the crystal's structure and ground state.", "The crystal has moments on Cu, which has no U, and in our tests on such compounds the gap in r²SCAN+U was typically a third of HSE06's."], "on_the_method": {"known_error": "We have no test on magnets or on bands as narrow as its electrons' and holes', whose masses depend strongly on the functional and the U, and whose real carriers often hop as small polarons."}}, "run_times": {"this_property": ["r²SCAN+U single point with band energies, 4 runs (34 atoms, 96 k-points, spin-polarised): from 3.7 min (bands at 71 k-points) to 25 min (bands at 320 k-points) on 16 vCPUs, summing to 58 min.", "BoltzTraP2, band interpolation and Boltzmann transport (34 atoms, 10 bands, 71 irreducible k-points): 4 s on 4 vCPUs (AMD EPYC).", "Together these used 16 vCPU-hours."]}}